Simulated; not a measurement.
{"formula": "Sc5Sn3P", "space_group": "P6_3/mcm", "property": "Mössbauer parameters", "of": {"nucleus": "119Sn"}, "method": {"name": "r²SCAN", "program": "dft", "known_error": "In our tests its isomer shifts missed 27 measured ones by 0.12 mm/s on average, and its splittings were typically a quarter off, and too large for tin(II)."}, "notes": ["The parameters are for atoms at rest. Velocities are for the γ ray of 23.87 keV. The splitting has the sign of eQVzz, for the excited level's tabulated quadrupole moment Q of −132 mb (Stone, IAEA, INDC(NDS)-0833, 2021).", "The hyperfine field rests on the calculated magnetic order, leaves out its orbital and dipolar parts, and isn't given as a value. At Sb in Pd₂MnSb it was 15% too large (Phys. Rev. C 13, OSTI 7362589).", "The isomer shift is against CaSnO₃ or SnO₂, from the density at the nucleus by a straight line that is fitted to the measured shifts of 27 sites. How well it ranks similar crystals hasn't been tested.", "Spin–orbit coupling is left out, which can move the gradients at and beside Sn. In our tests it moved some heavy elements' by next to nothing, and Bi's in Bi₂Se₃ by over half.", "The gradients are those of the magnetic state, whose order, uneven filling of the orbitals or slight distortion can give a site a gradient or an asymmetry that the structure's symmetry forbids."], "caution": "The crystal's structure or ground state is in some doubt; see the notes after the results.", "structure": {"cell": {"a": 8.566, "c": 6.225}, "sites": [["Sc", "4d", "1/3", "2/3", 0], ["Sc", "6g", 0.24, 0, 0.25], ["Sn", "6g", 0.5995, 0, 0.25], ["P", "2b", 0, 0, 0]], "relaxed_in": "r²SCAN", "starting_structure": "a guess, made by putting other elements into another crystal's structure, and relaxing or resizing it with learned potentials"}, "values": {"sites": {"Sn": {"isomer_shift_mm_per_s": 1.84, "quadrupole_splitting_mm_per_s": -1.14, "Vzz_1e21_V_per_m2": 13.3, "asymmetry": 0.49, "Vzz_axis": "along c", "contact_hyperfine_field_T": null}}}, "ground_state": {"method": "r²SCAN", "program": "dft", "energy_above_hull_meV_per_atom": 0, "magnetic_order": "antiferromagnetic", "kind_of_order_is_decided_in_this_method": false}, "notes_on_the_results": {"notes": ["At Sn the calculation gives a contact hyperfine field of zero.", "By Löwdin's projections, Sn's valence shell holds 1.45 s and 3.41 p electrons, of which the p orbital along the axis of Vzz holds 1.04 electrons, and the two across it 1.18 each on average. These counts move charge from anions to cations, so they compare only between sites with like neighbours, and to about 0.03 electron. In our tests an imbalance of under 0.2 electron followed the gradient poorly. In a few test crystals an s electron was worth about +3.6 mm/s of shift, and a p electron −0.4.", "The remaining notes are on the crystal's structure and ground state.", "The magnetic order is undecided, since the lowest states are too close to rank with confidence. Only some starts reach its moments, and DFT often gives such a metal moments that the real one lacks, so this one's may not be real."]}, "run_times": {"this_property": ["r²SCAN single point with electric field gradients, 2 runs (18 atoms, spin-polarised): 68 s (288 k-points) and 2.8 min (640 k-points) on 16 vCPUs (AMD EPYC).", "r²SCAN single point (18 atoms, 288 k-points, spin-polarised): 2.1 min on 16 vCPUs (AMD EPYC).", "Together these used 96 vCPU-minutes."]}}